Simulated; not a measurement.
{"formula": "IrPSe", "space_group": "Pmn2_1", "property": "relaxed structure and formation energy", "method": {"name": "r²SCAN", "program": "our DFT code", "known_error": "On compounds other than oxides and halides in our tests, it missed measured formation enthalpies by 0.06 eV per atom and volumes by 1.6% on average. Its competing phases and elements may have used any of our builds. Put on one zero, their energies agreed within 0.13 meV per atom in nine of ten, but about one magnetic run in fifty ended in another state."}, "notes": ["A learned potential took the relaxation's first steps, and DFT finished it. No distortion of lower symmetry was looked for, except any that an order of spins or orbitals brings, so the crystal may be unstable against one.", "The values with spin–orbit coupling rest on a further run, with no atom moved. All the others leave it out. In our tests on six compounds, our DFT code and VASP differed by 0.01 eV per atom on average in the coupling's effect on the formation energy.", "The hull is built from a list of measured and predicted phases of these elements, in the same method. Most of those were relaxed by a learned potential and then loosely by DFT, which in a few left the potential's cell as it was.", "In our tests the cohesive energies of 22 transition metals missed by 0.4 eV per atom on average, and a compound carries its elements' errors in proportion.", "The formation energy is relative to fcc Ir, black P (measured enthalpies usually start from red P or else from white P, which lies higher) and trigonal Se."], "values": {"formation_energy_eV_per_atom": -0.711, "energy_above_hull_meV_per_atom": 48, "cohesive_energy_eV_per_atom": 5.06, "band_gap_eV": 1.02, "gap_is_direct": false, "least_direct_gap_eV": 1.67, "density_g_per_cm3": 9.8, "volume_Å3_per_atom": 17.07, "magnetic_order": "none", "formation_energy_with_spin_orbit_eV_per_atom": -0.701, "band_gap_with_spin_orbit_eV": 0.93, "least_direct_gap_with_spin_orbit_eV": 1.54, "dimensions_of_bonding": 3, "is_polar": true, "nearest_neighbours_Å": {"Ir–P": 2.34, "P–Se": 2.36}, "neighbours": {"Ir": "3 P (1 at 2.34 and 2 at 2.36 Å) and 3 Se (1 at 2.49 and 2 at 2.52 Å) [IrP₃Se₃ octahedron, angles 81 to 103°]", "P": "3 Ir (1 at 2.34 and 2 at 2.36 Å) and 1 Se at 2.36 Å", "Se": "1 P at 2.36 Å and 3 Ir (1 at 2.49 and 2 at 2.52 Å)"}, "shortest_distances_of_other_pairs_Å": {"Ir–Ir": 3.69}, "lowest_mixture_of_other_formulas": [{"formula": "IrP2", "space_group": "P2_1/c", "share_of_atoms": 0.5, "formation_energy_eV_per_atom": -0.829, "structure_is_from": "the Materials Project"}, {"formula": "IrSe2", "space_group": "Pnma", "share_of_atoms": 0.5, "formation_energy_eV_per_atom": -0.416, "structure_is_from": "the Materials Project"}], "energy_above_that_mixture_meV_per_atom": -89}, "measured": ["Measured on IrPSe (pyrite-type derivative): density 10.3 g/cm³ (298 K, ordered, X-ray density).", "Measured on IrPSe (pyrite type, P213): density 10.3 g/cm³ (298 K, ordered, X-ray density)."], "structure": {"cell": {"a": 3.687, "b": 4.769, "c": 5.824}, "sites": [["Ir", "2a", 0, 0.2242, 0], ["P", "2a", 0, 0.0421, 0.3725], ["Se", "2a", 0, 0.4426, 0.6112]], "relaxed_in": "r²SCAN", "before_relaxation": {"source": "a calculated one from the Alexandria database", "space_group": "Pmn2_1", "cell": {"a": 3.722, "b": 4.784, "c": 5.861}, "sites": [["Ir", "2a", 0, 0.2247, 0], ["P", "2a", 0, 0.0406, 0.3717], ["Se", "2a", 0, 0.4436, 0.6111]]}}, "notes_on_the_results": {"notes": ["Through its 3 Se, Ir shares corners with 6 Ir (Ir–Se–Ir 94 to 120°). That count leaves out P.", "The crystal lies 48 meV per atom above another structure of this formula, one from our own calculations in space group Pca2_1. That structure has a formation energy of −0.759 eV per atom and 16.6 Å³ per atom, and is listed with 12 atoms in its primitive cell. On its own mesh of k-points, that structure's gap is 1.6 eV in r²SCAN.", "No moments survive from a start with parallel spins.", "The band gap is indirect, from a point near k = (0, 0.41, 0) to the zone-boundary point k = (0.5, 0, 0.5). The least direct gap lies at a point near k = (0.12, 0.5, 0). Here k is in the reciprocal axes of the conventional cell.", "At its size, the gap in r²SCAN is typically 20 to 40% too narrow, by our tests, and can be under half the real one."]}, "run_times": {"relaxation_and_ground_state": ["The learned potential PET-MAD, first guess at the structure, which DFT may not use (6 atoms): 13 s on 4 vCPUs (Intel Xeon).", "Our DFT code, r²SCAN single point, 3 runs (6 atoms): from 8 s (60 k-points) to 16 s (360 k-points) on 4 vCPUs (Intel Xeon), summing to 36 s.", "Our DFT code, r²SCAN relaxation (6 atoms, 90 k-points, 6 steps): 10 s on 4 vCPUs (Intel Xeon).", "Our DFT code, r²SCAN single point with band energies, 3 runs (6 atoms, 90 k-points): from 7 s (bands at 25 k-points) to 14 s (bands at 117 k-points) on 4 vCPUs (Intel Xeon), summing to 28 s.", "Our DFT code, r²SCAN+SOC single point with band energies (6 atoms, 60 k-points, bands at 16 k-points): 21 s on 4 vCPUs (Intel Xeon).", "Together these used 7.2 vCPU-minutes."]}}